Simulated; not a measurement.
{"formula": "TlAgSeO4", "space_group": "I-4", "property": "spin–orbit splittings at the band edges", "method": {"name": "r²SCAN with spin–orbit coupling", "program": "dft", "known_error": "In our tests on 11 semiconductors with no atom heavier than tellurium, r²SCAN's split-off energies were typically 5% under the measured ones (in Carrier and Wei, arXiv:cond-mat/0403409), while its gaps are usually too narrow, and its spin splittings have had only one test against measurement (Sakano et al., arXiv:1205.3005)."}, "notes": ["The bands, and so the gap, were made self-consistent with spin–orbit coupling, with no atom moved.", "Coordinates of k are in the reciprocal axes of the conventional cell.", "The remaining notes are on the crystal's structure and ground state.", "r²SCAN puts Cu's and Ag's filled d levels too high, so such a compound's gap is typically 0.8 to 1.5 eV too narrow, and can close.", "With spin–orbit coupling a gap in r²SCAN is usually too narrow, so it needn't be nearer the real one than the gap without."], "caution": "The crystal's structure or ground state is in some doubt; see the notes after the results.", "values": {"r²SCAN_gap_without_the_coupling_eV": 2.99, "r²SCAN_gap_with_the_coupling_eV": 2.86, "valence_top_at": "zone-boundary point k = (0.5, 0.5, 0.5)", "conduction_bottom_at": "near k = (0.33, 0.1, 0.4)", "valence_spin_splitting_meV": 56, "conduction_spin_splitting_meV": 69}, "structure": {"cell": {"a": 6.492, "c": 6.206}, "sites": [["Tl", "2a", 0, 0, 0], ["Ag", "2b", 0, 0, 0.5], ["Se", "2c", 0, 0.5, 0.25], ["O", "8g", 0.1201, 0.3263, 0.3996]], "relaxed_in": "r²SCAN", "starting_structure": "a calculated one from the Alexandria database"}, "ground_state": {"method": "r²SCAN", "program": "dft", "energy_above_hull_meV_per_atom": 44, "magnetic_order": "none"}, "notes_on_the_results": {"notes": ["Without the coupling, neither edge is a threefold level that lies clear of the other bands, so no split-off energy is given.", "Spins at the valence edge: the band's two branches lie 56 meV apart, with their spins along [0 0 1]. The edge is a valley away from the k-points at which time reversal makes them meet, so it has no linear coefficient. Of such points the band comes nearest to the edge at the zone-boundary point k = (0.5, 0.5, 0), 52 meV lower, near which its branches part by 2αk, with α of 0.17 eV Å along [0 0 1], 0.09 along [1 1 0], and next to nothing at right angles to both.", "Spins at the conduction edge: the band's two branches lie 69 meV apart. The edge is a valley away from the k-points at which time reversal makes them meet, so it has no linear coefficient. Of such points the band comes nearest to the edge at the zone-boundary point k = (0.5, 0, 0.5), 28 meV higher, near which its branches part by 2αk, with α of 0.33 eV Å roughly along [0 1 0], 0.29 roughly along [1 0 −1], and next to nothing at right angles to both.", "The remaining notes are on the crystal's structure and ground state.", "The crystal's relaxation moved far from the starting structure."]}, "run_times": {"this_property": ["r²SCAN+SOC single point with band energies (7 atoms, 4×4×4 k-mesh, with a search for the band edges over many further k-points): 14 s on 16 vCPUs (Intel Xeon)."]}}